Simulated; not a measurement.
{"material": "amorphous SiO₂/largely crystalline HfO₂ with an oxide layer of 75% Zr and 25% Hg", "family": "dipole layers between amorphous silica and largely crystalline hafnia", "design": {"dopant": "Zr", "codopant": "Hg", "share": 25}, "added_cations_1e14_per_cm2": {"Hg": 1.81, "Zr": 5.44}, "method": "Learned potentials made this structure. NEP89 quenched the two films, and PET-MAD relaxed them, and then, with every mass set to 25 u, melted the middle of the stack at 5000 K, held it at 3200 K for 4.5 ps, cooled it to 1400 K in 9 ps and then to 100 K, and relaxed it. r²SCAN at 500 eV (PAW, Γ point, dipole correction) then relaxed it for up to 12 steps, towards 0.12 eV/Å. Atoms tagged 0 stayed where the potentials put them, and those tagged 2 moved as one body. The undoped stacks' and crystalline oxides' values were calculated beforehand in the DFT code, with the same PAW files. A threshold shift is the vacuum step of a blank, which is the same stack with a layer of HfO₂, less this stack's.", "check_against_measurements": "This method missed its check: for six elements, differences between mean shifts were 0.32 V off, where 0.25 was allowed and predicting no change gives 0.44. That supports a large change's direction, and not its size. The other quantities are unchecked. No measured shift was compared for Hg. No measured shift was compared for Zr.", "limits": "There is no silicon channel, gate metal or fixed charge, and the layer was put at the interface by hand. The potentials have no explicit long-range electrostatics. PET-MAD's energies favour large dipoles more than r²SCAN's do, so it probably exaggerates differences between layers. The slab's free faces can set its gap. The melt's height is fixed by an assumed volume for each oxide, which the added thickness mostly repeats.", "note": "This is one small glass. Its step scatters from glass to glass by 0.6 to 1.2 V, depending on the layer, so only the mean of many is a prediction. A state's shares are as the DFT code divides it among the atoms, and another division would give other shares.", "zero_of_the_shifts": "The blank only adds HfO₂ to HfO₂, which should shift nothing, yet its vacuum step lies 0.26 ± 0.05 V from that of the stack with no layer, for an unknown cause. So the zero of these shifts is unsure by about that much, and those from the blank were mostly more negative than the measured ones.", "threshold_shift_of_all_cells_V": {"mean": -0.465, "standard_error": 0.078, "cells": 104, "mean_from_the_stack_with_no_layer": -0.166}, "r2SCAN": {"vacuum_step_hafnia_less_silica_eV": 0.525, "slab_gap_eV": 1.596, "highest_filled_state_shares": {"O": 0.94, "Si": 0.0, "Hf": 0.05, "Zr": 0.01, "Hg": 0.0}, "lowest_empty_state_shares": {"O": 0.47, "Si": 0.03, "Hf": 0.02, "Zr": 0.05, "Hg": 0.44}, "threshold_shift_V": -1.072, "largest_force_left_eV_per_angstrom": 1.26, "dopants": {"Hg": {"effective_coordination_number": 3.06, "oxygen_bond_angstrom": 2.204, "share_of_its_oxygens_on_Si": 0.71, "share_of_its_oxygens_on_Hf": 0.43}, "Zr": {"effective_coordination_number": 4.96, "oxygen_bond_angstrom": 2.06, "share_of_its_oxygens_on_Si": 0.28, "share_of_its_oxygens_on_Hf": 0.6}}, "Si_O_Si_bridges": 40, "oxygens_on_one_Si": 16, "O_O_bonds": 0}, "structure_from_the_learned_potentials": {"cell_angstrom": [10.5, 10.5, 29.0], "elements": "O O Si Si O O O O O Si O O O Si Si Si O O Si O Si O O Si O Si O Si O O O O O O O Si Si O Si O Si Si Si O O O Si Si O Si O O O O Si O O Si O O O O O O Si O O O O O Si O Hf O O O O Hf Hf Hf O O O O O Hf O Hf O Hf O O O O Hf Hf O O Hf O O O Hf Hf Hf O O O O Hf O O Hf O O Hf Hf O O O O O O O O Hf O Hf O O O O Hf O O O Hf Hf O Hf O O Hf O O O O O Zr O O Zr O O O O O O O Hg O Zr Zr Zr Zr Hg", "tags": "0101110001010011111010110011101101100000001000010100000110111011010100112212122211112121211122221212111212221122211211221221111211121221222112121111111111111111111111", "positions_angstrom": [[4.548, 9.423, 6.153], [9.799, 3.463, 9.239], [1.286, 8.733, 8.762], [0.3, 2.243, 9.686], [2.581, 0.597, 16.159], [3.89, 10.498, 9.631], [8.358, 1.677, 8.323], [8.595, 7.397, 7.617], [8.01, 4.345, 7.428], [4.444, 6.318, 10.151], [7.079, 8.586, 5.664], [6.21, 8.834, 18.677], [4.397, 6.359, 8.54], [4.321, 5.8, 7.044], [3.916, 1.54, 16.233], [3.383, 9.333, 10.662], [9.174, 8.948, 9.826], [7.972, 6.767, 12.347], [8.905, 6.729, 13.7], [0.946, 1.65, 8.305], [9.335, 7.474, 9.087], [2.76, 8.645, 8.075], [5.974, 1.468, 9.559], [3.668, 5.891, 15.804], [8.089, 6.135, 5.437], [7.242, 4.876, 6.084], [7.608, 0.022, 11.301], [4.344, 1.537, 9.562], [4.06, 9.853, 12.04], [6.336, 0.711, 5.181], [5.976, 6.094, 10.663], [3.428, 5.117, 10.636], [6.229, 2.314, 7.221], [4.014, 1.821, 17.841], [5.289, 1.008, 15.601], [0.662, 1.818, 6.695], [0.393, 9.435, 6.088], [3.767, 2.085, 8.155], [6.037, 2.273, 5.623], [2.039, 2.406, 6.119], [8.977, 3.139, 7.892], [6.831, 1.205, 8.221], [9.308, 9.832, 13.835], [0.237, 0.528, 5.788], [6.647, 10.227, 7.6], [4.456, 2.57, 5.482], [3.451, 2.866, 6.738], [9.148, 10.174, 10.918], [1.895, 8.942, 5.646], [2.791, 3.683, 11.118], [9.952, 2.892, 6.61], [6.951, 3.549, 5.112], [3.434, 4.455, 7.02], [9.718, 8.455, 5.494], [8.378, 7.651, 6.029], [3.904, 2.54, 10.761], [1.44, 3.065, 10.468], [3.227, 8.516, 6.501], [9.86, 9.743, 12.298], [2.438, 3.84, 12.697], [3.932, 7.792, 10.574], [3.613, 6.975, 6.173], [5.791, 9.204, 14.254], [7.654, 4.244, 11.513], [6.135, 9.835, 6.103], [8.584, 6.306, 9.922], [0.512, 7.299, 8.939], [8.962, 8.282, 14.208], [0.296, 9.447, 7.701], [5.799, 5.492, 6.478], [7.543, 5.809, 11.105], [1.756, 9.274, 10.252], [1.436, 0.153, 22.359], [5.271, 8.907, 21.88], [7.531, 3.639, 16.64], [0.067, 0.157, 23.832], [3.985, 7.457, 15.806], [9.273, 1.902, 23.459], [1.435, 7.153, 22.358], [9.273, 8.901, 23.462], [9.889, 3.081, 13.115], [2.22, 5.298, 15.266], [2.343, 8.857, 19.175], [10.345, 5.976, 13.525], [5.316, 7.156, 23.838], [6.67, 5.297, 15.906], [8.127, 0.152, 23.887], [4.918, 5.297, 19.753], [2.548, 1.903, 22.075], [0.062, 5.271, 19.669], [3.973, 3.588, 19.797], [9.304, 3.381, 19.633], [0.068, 7.156, 23.832], [8.127, 3.653, 23.886], [4.02, 8.901, 23.463], [6.684, 7.153, 22.364], [6.264, 5.271, 18.134], [0.02, 5.409, 21.874], [2.575, 0.179, 18.315], [7.796, 1.903, 22.075], [6.527, 0.34, 20.291], [7.203, 3.068, 14.36], [7.668, 3.769, 18.638], [1.435, 3.653, 22.358], [7.677, 10.404, 18.702], [8.127, 7.152, 23.888], [5.316, 0.155, 23.836], [7.796, 5.404, 22.074], [3.501, 2.943, 15.556], [5.106, 1.919, 19.702], [7.798, 8.902, 22.076], [5.316, 3.655, 23.838], [4.02, 5.402, 23.464], [1.216, 3.681, 20.319], [8.787, 5.621, 18.712], [4.02, 1.902, 23.464], [0.814, 4.254, 13.919], [3.876, 6.922, 19.858], [0.021, 8.907, 21.875], [5.27, 5.408, 21.88], [4.158, 9.557, 17.632], [0.067, 3.654, 23.83], [2.875, 3.654, 23.886], [0.768, 3.097, 15.592], [3.706, 5.169, 17.287], [0.175, 1.95, 19.773], [6.475, 3.645, 20.248], [6.685, 0.152, 22.364], [9.346, 0.405, 19.695], [0.646, 10.082, 17.731], [1.341, 2.123, 18.055], [2.876, 0.152, 23.886], [4.392, 8.813, 19.71], [0.02, 1.908, 21.873], [2.549, 8.903, 22.072], [1.313, 0.298, 20.259], [9.272, 5.403, 23.46], [6.684, 3.653, 22.364], [5.269, 1.908, 21.88], [2.103, 3.894, 17.043], [0.669, 7.13, 20.169], [2.874, 7.153, 23.885], [0.282, 9.07, 19.575], [2.548, 5.403, 22.073], [0.926, 5.104, 17.933], [8.116, 5.82, 14.761], [6.76, 1.847, 18.254], [7.19, 10.148, 16.687], [7.331, 1.604, 15.958], [5.868, 1.757, 12.597], [8.073, 0.469, 13.952], [7.449, 7.161, 18.573], [9.089, 1.414, 16.925], [9.99, 1.051, 10.466], [6.543, 6.829, 20.289], [3.889, 0.33, 19.973], [0.011, 10.379, 14.736], [4.934, 5.208, 14.916], [6.709, 7.229, 16.591], [4.672, 3.094, 13.718], [8.888, 8.567, 18.799], [5.516, 8.913, 16.25], [8.004, 2.627, 12.689], [0.423, 1.034, 16.272], [5.974, 10.293, 12.68], [2.111, 8.302, 13.794]]}, "structure_after_r2SCAN": {"cell_angstrom": [10.5, 10.5, 29.0], "elements": "O O Si Si O O O O O Si O O O Si Si Si O O Si O Si O O Si O Si O Si O O O O O O O Si Si O Si O Si Si Si O O O Si Si O Si O O O O Si O O Si O O O O O O Si O O O O O Si O Hf O O O O Hf Hf Hf O O O O O Hf O Hf O Hf O O O O Hf Hf O O Hf O O O Hf Hf Hf O O O O Hf O O Hf O O Hf Hf O O O O O O O O Hf O Hf O O O O Hf O O O Hf Hf O Hf O O Hf O O O O O Zr O O Zr O O O O O O O Hg O Zr Zr Zr Zr Hg", "tags": "0101110001010011111010110011101101100000001000010100000110111011010100112212122211112121211122221212111212221122211211221221111211121221222112121111111111111111111111", "positions_angstrom": [[4.548, 9.423, 6.153], [9.81, 3.489, 9.223], [1.286, 8.733, 8.762], [0.333, 2.299, 9.671], [2.903, 0.757, 15.902], [3.985, 10.417, 9.591], [8.358, 1.677, 8.323], [8.595, 7.397, 7.617], [8.01, 4.345, 7.428], [4.5, 6.304, 10.146], [7.079, 8.586, 5.664], [6.476, 8.995, 18.453], [4.397, 6.359, 8.54], [4.321, 5.8, 7.044], [4.255, 1.662, 16.058], [3.38, 9.298, 10.619], [9.269, 8.98, 9.815], [8.094, 6.811, 12.385], [9.139, 6.835, 13.653], [0.946, 1.65, 8.305], [9.357, 7.496, 9.072], [2.76, 8.645, 8.075], [5.988, 1.449, 9.575], [3.855, 6.073, 15.478], [8.089, 6.135, 5.437], [7.242, 4.876, 6.084], [7.754, -0.018, 11.333], [4.355, 1.486, 9.524], [3.996, 9.841, 12.021], [6.336, 0.711, 5.181], [6.031, 6.21, 10.712], [3.575, 5.027, 10.608], [6.229, 2.314, 7.221], [4.363, 1.771, 17.664], [5.611, 1.066, 15.448], [0.662, 1.818, 6.695], [0.393, 9.435, 6.088], [3.767, 2.085, 8.155], [6.037, 2.273, 5.623], [2.039, 2.406, 6.119], [8.977, 3.139, 7.892], [6.831, 1.205, 8.221], [9.64, 9.901, 13.805], [0.237, 0.528, 5.788], [6.647, 10.227, 7.6], [4.456, 2.57, 5.482], [3.451, 2.866, 6.738], [9.288, 10.19, 10.91], [1.895, 8.942, 5.646], [2.862, 3.637, 11.088], [9.952, 2.892, 6.61], [6.951, 3.549, 5.112], [3.434, 4.455, 7.02], [9.718, 8.455, 5.494], [8.378, 7.651, 6.029], [3.878, 2.395, 10.779], [1.477, 3.138, 10.424], [3.227, 8.516, 6.501], [10.103, 9.787, 12.255], [2.553, 3.798, 12.671], [3.871, 7.737, 10.594], [3.613, 6.975, 6.173], [6.103, 9.334, 14.022], [7.725, 4.316, 11.491], [6.135, 9.835, 6.103], [8.61, 6.356, 9.929], [0.512, 7.299, 8.939], [9.176, 8.392, 14.195], [0.296, 9.447, 7.701], [5.799, 5.492, 6.478], [7.605, 5.888, 11.127], [1.758, 9.306, 10.24], [1.64, 0.255, 22.175], [5.475, 9.009, 21.696], [7.873, 3.78, 16.506], [0.272, 0.258, 23.648], [3.914, 7.711, 15.319], [9.477, 2.004, 23.275], [1.639, 7.255, 22.174], [9.477, 9.003, 23.278], [10.039, 3.289, 13.108], [2.442, 5.462, 14.994], [2.666, 8.945, 19.042], [10.636, 6.224, 13.397], [5.52, 7.258, 23.654], [6.892, 5.392, 15.75], [8.332, 0.254, 23.703], [5.165, 5.406, 19.571], [2.752, 2.005, 21.891], [0.319, 5.385, 19.497], [4.171, 3.726, 19.258], [9.586, 3.462, 19.408], [0.273, 7.258, 23.648], [8.332, 3.755, 23.702], [4.224, 9.003, 23.279], [6.889, 7.255, 22.18], [6.519, 5.408, 17.924], [0.225, 5.51, 21.691], [2.895, 0.227, 18.155], [8.0, 2.005, 21.892], [6.815, 0.449, 20.094], [7.311, 3.214, 14.245], [7.931, 3.912, 18.5], [1.64, 3.755, 22.174], [7.985, 10.521, 18.543], [8.331, 7.254, 23.705], [5.52, 0.257, 23.652], [8.001, 5.506, 21.891], [3.943, 3.149, 15.53], [5.405, 1.995, 19.507], [8.003, 9.004, 21.892], [5.521, 3.757, 23.654], [4.224, 5.504, 23.28], [1.494, 3.785, 20.108], [8.987, 5.763, 18.682], [4.225, 2.003, 23.281], [1.013, 4.41, 13.861], [4.107, 7.003, 19.699], [0.225, 9.009, 21.691], [5.474, 5.51, 21.697], [4.395, 9.53, 17.358], [0.272, 3.756, 23.646], [3.079, 3.756, 23.702], [1.162, 3.231, 15.52], [3.933, 5.526, 17.012], [0.461, 2.054, 19.624], [6.646, 3.746, 20.048], [6.889, 0.254, 22.18], [9.667, 0.469, 19.479], [0.992, 10.143, 17.471], [1.676, 2.158, 17.868], [3.08, 0.254, 23.703], [4.725, 8.87, 19.619], [0.225, 2.01, 21.689], [2.753, 9.005, 21.888], [1.597, 0.384, 20.04], [9.476, 5.505, 23.276], [6.888, 3.755, 22.18], [5.473, 2.01, 21.696], [2.501, 4.033, 17.048], [0.894, 7.237, 19.961], [3.079, 7.254, 23.701], [0.541, 9.147, 19.381], [2.752, 5.505, 21.89], [1.142, 5.174, 17.722], [8.496, 5.908, 14.798], [7.06, 1.947, 18.051], [7.542, 10.259, 16.501], [7.647, 1.773, 15.835], [6.088, 1.769, 12.528], [8.677, 0.709, 14.024], [7.686, 7.295, 18.342], [9.426, 1.526, 16.768], [10.033, 1.124, 10.49], [6.731, 7.027, 20.063], [4.214, 0.377, 19.781], [0.541, 10.134, 14.702], [5.188, 5.477, 14.676], [6.836, 7.357, 16.362], [4.885, 3.218, 13.544], [9.156, 8.67, 18.556], [5.904, 9.162, 16.047], [8.203, 2.731, 12.625], [0.738, 1.254, 16.142], [5.989, 10.332, 12.421], [2.229, 8.86, 14.968]]}, "run_times": ["melt and quench of 2 cells with the learned potential PET-MAD, 64 runs (166 atoms): 2,075 to 6,027 s each on 4 vCPUs (AMD EPYC, Intel Xeon).", "r²SCAN relaxation, 120 runs (166 atoms): 161 to 1,134 s each on 16 vCPUs (AMD EPYC, Intel Xeon).", "HSE06 single point, 3 runs (166 atoms): 475 to 554 s each on 16 vCPUs (AMD EPYC)."]}